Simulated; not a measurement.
{"formula": "Nb2MoO8", "space_group": "P1", "property": "spontaneous polarisation and its reversal", "method": {"name": "r²SCAN, by the Berry phase along a path from a relaxed non-polar structure, at 0 K", "program": "The DFT code, with our own scripts for that structure, the path, the branch and the barrier", "known_error": "In our tests on 22 ferroelectric phases, the polarisation at 0 K was typically 28% from the one measured at finite temperature and usually too high, by half or more in all five with barriers under 5 meV per atom. At worst it was 6.6 times the measured one in SrBi₂Ta₂O₉ and 3.5 times in Sn₂P₂S₆, or 1.9 and 2.3 times other published values, which we took up only after seeing those misses. No measurement tests the barrier or the field."}, "notes": ["The polarisation is the change from the reference, a non-polar structure halfway to the reversed crystal, on the one branch that the Berry phase follows over 6 points of a path from there to the crystal, which are interpolated and not relaxed. It is the charge that this route carries, and one that moves other atoms, or turns whole molecules, can give another size or the opposite sign.", "The components add as vectors along the cell's oblique axes, and so aren't projections.", "The reference was relaxed with its symmetry held, and is given with its own axes, origin and order of sites.", "The shifts of the crystal's sites run from the reference to the crystal, and are measured from the mean of the O atoms.", "The reference is the top of the path. Another route could be easier.", "The ideal field comes from the path's steepest slope of the energy against the polarisation, with the whole crystal turning over at once. Real crystals switch at far lower fields, by moving the walls between domains, if they don't break down first.", "The remaining notes are on the crystal's structure and ground state.", "The gap in r²SCAN is typically 20 to 30% too narrow, by our tests."], "structure": {"cell": {"a": 3.854, "b": 3.982, "c": 10.274, "alpha": 89.59, "beta": 79.19, "gamma": 89.85}, "sites": [["Nb", "1a", 0, 0, 0], ["Nb", "1a", 0.3686, 0.1323, 0.2626], ["Mo", "1a", 0.2764, 0.1533, 0.6317], ["O", "1a", 0.1059, 0.0658, 0.8136], ["O", "1a", 0.2379, 0.5829, 0.6316], ["O", "1a", 0.2877, 0.0743, 0.4493], ["O", "1a", 0.3682, 0.5785, 0.2604], ["O", "1a", 0.4761, 0.0607, 0.0486], ["O", "1a", 0.7226, 0.0939, 0.6315], ["O", "1a", 0.8936, 0.0721, 0.2135], ["O", "1a", 0.9983, 0.5542, 0.0013]], "relaxed_in": "r²SCAN", "starting_structure": "a calculated one from the Alexandria database"}, "values": {"spontaneous_polarisation_μC_per_cm2": 34.9, "switching_barrier_upper_bound_meV_per_atom": 48.3, "polar_well_depth_upper_bound_meV_per_atom": 48.3, "ideal_switching_field_upper_bound_MV_per_cm": 26.9, "its_components_along_the_axes_μC_per_cm2": {"a": 21.7, "b": 27.1, "c": 0.5}, "quanta_between_branches_μC_per_cm2": {"a": 39.9, "b": 41.2, "c": 106}, "shifts_along_the_polarisation_Å": {"Nb1": -0.11, "Nb2": 0.0, "Mo": 0.44, "O1": -0.01, "O2": 0.13, "O3": -0.01, "O4": -0.06, "O5": -0.06, "O6": 0.12, "O7": -0.04, "O8": -0.06}, "reference_band_gap_eV": 0.16, "reference_energy_above_the_crystal_meV_per_atom": 48.3, "reference_structure": {"space_group": "C2/m", "cell": {"a": 20.663, "b": 3.794, "c": 3.876, "beta": 90.3}, "sites": [["Nb", "4i", 0.1834, 0, 0.0476], ["Mo", "2a", 0, 0, 0], ["O", "2b", 0, 0.5, 0], ["O", "2c", 0, 0, 0.5], ["O", "4i", 0.0917, 0, 0.0042], ["O", "4i", 0.1841, 0, 0.512], ["O", "4i", 0.2901, 0, 0.9975]]}}, "ground_state": {"method": "r²SCAN", "program": "dft", "energy_above_hull_meV_per_atom": 14, "magnetic_order": "none"}, "notes_on_the_results": {"notes": ["The path has a gap at every point that was calculated."]}, "run_times": {"this_property": ["r²SCAN relaxation, 2 runs (11 atoms): 16 s (120 k-points, 6 steps) and 29 s (60 k-points, 13 steps) on 16 vCPUs (AMD EPYC).", "r²SCAN single point (11 atoms, 240 k-points): 10 s on 4 vCPUs (AMD EPYC).", "r²SCAN single point with band energies (11 atoms, 160 k-points, bands at 232 k-points): 7 s on 16 vCPUs (AMD EPYC).", "r²SCAN single point with band energies, 2 runs (11 atoms, 160 k-points): 7 s (bands at 17 k-points) and 8 s (bands at 24 k-points) on 4 vCPUs (AMD EPYC).", "r²SCAN single point with Berry-phase polarisation, 6 runs (11 atoms, 8×8×8 k-mesh): 25 to 59 s each on 16 vCPUs (AMD EPYC), summing to 4.2 min.", "Together these used 82 vCPU-minutes."]}}